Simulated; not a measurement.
{"material": "amorphous Si₀.₇Nb₀.₃O₂.₁₅ on monolayer MoS₂", "family": "amorphous insulators on monolayer channels", "design": {"channel": "MoS2", "host": "Si", "guest": "Nb", "share": 0.3, "nitrogen": 0}, "what": "one periodic stack of amorphous Si₀.₇Nb₀.₃O₂.₁₅ and monolayer MoS₂, with two interfaces", "formula": "Mo12Nb12H8O90S24Si28", "method": "A stack is periodic, with one perfect trigonal prismatic sheet of 12 formula units between the two faces of a film of the insulator. The film was melted and quenched alone by the learned potential PET-MAD, with every mass set to 25 u, and four hydrogens on each face, which extra anions balance (two H₂O in an oxide). Restraints kept it within 21 Å, the anions apart, and each hydrogen on an anion near its face. That potential, with D3's dispersion, laid the sheet on the film and set the stack's height. Then r²SCAN+rVV10 relaxed its atoms for up to about eight steps at Γ, and r²SCAN at one other k-point lined up the sheet and the film's middle by the potentials at their atoms. The insulator's edges are medians over 6 cells of the glass alone, which PET-MAD quenched and r²SCAN relaxed. They are from PBE0 with 1/ε∞ of exact exchange, in one snapshot of PET-MAD's zero-point and 300 K vibrations. The sheet is cut from the 2H crystal, as r²SCAN+rVV10 relaxes that. Its edges are the free sheet's in HSE06, each moved as spin–orbit coupling moves r²SCAN's. The code is our DFT code, but for the crystal, the spin–orbit shifts and the glass's ε∞, which are VASP's.", "check_against_measurements": {"summary": "This method failed its check, against 20 barriers for holes by photoemission on MoS₂ and WS₂ of one or more layers. A change of insulator was 1.31 eV off (root mean square), where 0.5 was allowed and predicting no change gives 1.28. The values were 1.0 eV off, and the worst, one each of TiO₂ and ZnO, 2.5 eV. Three changes of channel on silica were 0.95 eV off, against 0.57. Six conduction edges by internal photoemission were from 0.4 eV too low to 1.4 eV too high. These figures are from before hydrogen was tethered to the anions in the melt. The channel's gap, which the barrier for electrons subtracts, is unchecked, as are the density, the permittivity and the bonds.", "properties": {}}, "caveats": ["The barriers rest on the dipoles of the film's faces, which the potential and the assumed amount of hydrogen set, and the standard errors leave that out. The potential feels no long-range field, and nothing keeps a film unpolarised. So a stack's barriers are for the film's middle, between faces whose own can differ by 2 eV. An insulator that is grown on a sheet may meet it quite differently, and its screening of the sheet's gap isn't included.", "A stack has a gap if r²SCAN gives it over 0.3 eV at its one k-point. The others are averaged in, and the mean is unsound if they are the majority.", "By our own rule, a cell is partly crystallised if its cations' strongest Bragg peak is over half a perfect crystal's. Glassy ones have 0.15 to 0.4 of it, and some lie between.", "The hybrid's gaps of these glasses can miss those of real films by about 2 eV either way. Silica's is 9.9 eV against a measured 8.9 (Afanas'ev and Stesmans, 2000).", "The quick quench leaves defects in some films, such as molecules of water, or silicon with under four anions."], "against_photoemission": "This very pair wasn't compared. In the check's SiO₂ on monolayer MoS₂, the insulator's conduction edge over the channel's valence edge is 1.41 eV above one group's measured value. In the check's SiO₂ on multilayer MoS₂, the insulator's conduction edge over the channel's valence edge is 0.97 eV above one group's measured value. This design may miss by another amount.", "this_stack": {"electron_barrier_ev": 1.657, "hole_barrier_ev": 3.81, "r2scan_gap_at_one_k_point_ev": 1.644}, "mean_of_all_stacks": {"electron_barrier_ev": 1.332, "hole_barrier_ev": 4.138, "percent_with_a_gap": 87.5}, "partly_crystallised": false, "strongest_bragg_peak_of_the_cations": 0.201, "closest_pair_across_without_hydrogen": {"atoms": "S–O", "angstrom": 2.77}, "hydrogens_on_no_anion": 0, "oxygens_with_two_or_more_hydrogens": 0, "silicons_with_under_four_anions": 0, "quench_ps": 13.8, "structure_from_learned_potential": {"lattice_angstrom": [[11.0, 0.0, 0.0], [-5.5, 9.526, 0.0], [0.0, 0.0, 28.435]], "sites_fractional": [["Mo", 0.1749, 0.6883, 0.0508], ["S", 0.8415, 0.3545, 0.997], ["S", 0.841, 0.3559, 0.106], ["Mo", 0.3408, 0.0219, 0.0509], ["S", 0.0077, 0.6887, 0.9964], ["S", 0.0089, 0.6891, 0.1054], ["Mo", 0.1753, 0.1901, 0.0514], ["S", 0.8411, 0.856, 0.9968], ["S", 0.8411, 0.8562, 0.1057], ["Mo", 0.3413, 0.5221, 0.0511], ["S", 0.0095, 0.1906, 0.9974], ["S", 0.0088, 0.1894, 0.1066], ["Mo", 0.5072, 0.8546, 0.0514], ["S", 0.1744, 0.521, 0.9966], ["S", 0.1762, 0.5237, 0.106], ["Mo", 0.5079, 0.3557, 0.051], ["S", 0.174, 0.0226, 0.9964], ["S", 0.1743, 0.0229, 0.1055], ["Mo", 0.6748, 0.6888, 0.0513], ["S", 0.3414, 0.3561, 0.9963], ["S", 0.3421, 0.3569, 0.1056], ["Mo", 0.8413, 0.0227, 0.0516], ["S", 0.508, 0.6885, 0.9966], ["S", 0.5078, 0.6885, 0.1059], ["Mo", 0.6737, 0.1882, 0.0516], ["S", 0.3413, 0.8552, 0.9962], ["S", 0.3413, 0.8554, 0.1053], ["Mo", 0.8414, 0.5222, 0.0511], ["S", 0.5081, 0.1888, 0.9964], ["S", 0.5069, 0.1884, 0.1057], ["Mo", 0.0076, 0.8556, 0.0512], ["S", 0.6752, 0.5227, 0.9964], ["S", 0.675, 0.5225, 0.1057], ["Mo", 0.009, 0.3558, 0.0518], ["S", 0.6728, 0.0217, 0.9976], ["S", 0.6736, 0.0217, 0.1063], ["O", 0.4182, 0.5227, 0.2272], ["Si", 0.6507, 0.1267, 0.6058], ["Si", 0.1373, 0.063, 0.4716], ["O", 0.0111, 0.7853, 0.6151], ["O", 0.8889, 0.9752, 0.3459], ["Nb", 0.8624, 0.6777, 0.8453], ["Si", 0.389, 0.3581, 0.2343], ["O", 0.6911, 0.3279, 0.7106], ["O", 0.8041, 0.3099, 0.4038], ["Nb", 0.2991, 0.5846, 0.2497], ["O", 0.5886, 0.8772, 0.5338], ["Si", 0.2745, 0.0558, 0.741], ["O", 0.9446, 0.308, 0.4933], ["O", 0.8143, 0.5267, 0.6293], ["O", 0.1132, 0.48, 0.5543], ["O", 0.8837, 0.7361, 0.1982], ["O", 0.0777, 0.098, 0.8572], ["Si", 0.9521, 0.9067, 0.3803], ["Si", 0.6902, 0.351, 0.8325], ["Si", 0.783, 0.2533, 0.6975], ["Si", 0.061, 0.731, 0.7513], ["O", 0.3348, 0.7269, 0.5667], ["O", 0.816, 0.7375, 0.6762], ["O", 0.224, 0.5404, 0.6356], ["O", 0.4586, 0.243, 0.3694], ["O", 0.3496, 0.217, 0.8688], ["Si", 0.4508, 0.8836, 0.5511], ["O", 0.4255, 0.3528, 0.2887], ["O", 0.588, 0.3511, 0.7914], ["O", 0.5233, 0.5658, 0.6424], ["O", 0.6451, 0.8649, 0.6411], ["O", 0.6372, 0.9757, 0.2809], ["O", 0.4971, 0.9937, 0.5947], ["O", 0.7665, 0.117, 0.573], ["O", 0.23, 0.9071, 0.1958], ["Nb", 0.6408, 0.7338, 0.6744], ["O", 0.9434, 0.3659, 0.6819], ["O", 0.2658, 0.9071, 0.2892], ["O", 0.1874, 0.8895, 0.7451], ["O", 0.7881, 0.8537, 0.2598], ["O", 0.6248, 0.3868, 0.4571], ["O", 0.1162, 0.5101, 0.8609], ["O", 0.8381, 0.0495, 0.919], ["Si", 0.5487, 0.287, 0.7388], ["Si", 0.7332, 0.434, 0.5827], ["O", 0.8614, 0.6641, 0.2871], ["O", 0.5188, 0.094, 0.4353], ["Si", 0.3244, 0.2675, 0.6758], ["O", 0.0183, 0.6852, 0.8732], ["O", 0.5971, 0.2052, 0.8615], ["O", 0.8301, 0.9108, 0.5733], ["Si", 0.37, 0.0015, 0.4607], ["O", 0.0512, 0.9236, 0.2597], ["Nb", 0.9479, 0.8362, 0.5586], ["Si", 0.3317, 0.9113, 0.2372], ["O", 0.0573, 0.8684, 0.3486], ["O", 0.3911, 0.6427, 0.8222], ["Nb", 0.8759, 0.0129, 0.8646], ["Si", 0.0923, 0.2727, 0.2443], ["O", 0.4852, 0.0455, 0.2298], ["Si", 0.2639, 0.5629, 0.5795], ["O", 0.8859, 0.1652, 0.829], ["O", 0.839, 0.0339, 0.4965], ["O", 0.0498, 0.364, 0.7689], ["Si", 0.2268, 0.1939, 0.8329], ["O", 0.2789, 0.5569, 0.314], ["Nb", 0.1452, 0.4408, 0.6912], ["O", 0.375, 0.3039, 0.6217], ["O", 0.1217, 0.293, 0.2999], ["O", 0.2214, 0.2589, 0.2214], ["Nb", 0.1538, 0.6651, 0.4243], ["O", 0.2697, 0.5633, 0.7315], ["Si", 0.3562, 0.2682, 0.3377], ["Si", 0.1915, 0.403, 0.3431], ["O", 0.258, 0.3599, 0.8246], ["O", 0.6852, 0.8981, 0.8328], ["O", 0.0017, 0.6643, 0.6994], ["O", 0.051, 0.5789, 0.48], ["Si", 0.4704, 0.4586, 0.5974], ["O", 0.0379, 0.9822, 0.4267], ["O", 0.4434, 0.1177, 0.7443], ["O", 0.794, 0.1751, 0.7445], ["Nb", 0.8619, 0.6228, 0.352], ["O", 0.5898, 0.7613, 0.7361], ["O", 0.922, 0.1596, 0.4174], ["Si", 0.1556, 0.9572, 0.3045], ["Nb", 0.8123, 0.0282, 0.2901], ["O", 0.9341, 0.7258, 0.7826], ["O", 0.2554, 0.8624, 0.4314], ["O", 0.6477, 0.2693, 0.5959], ["O", 0.83, 0.3639, 0.8085], ["O", 0.4873, 0.3287, 0.2002], ["O", 0.2031, 0.3084, 0.6854], ["Nb", 0.618, 0.2866, 0.4105], ["Si", 0.8892, 0.2647, 0.7886], ["O", 0.8462, 0.1874, 0.33], ["O", 0.741, 0.487, 0.8656], ["O", 0.8533, 0.4501, 0.5454], ["O", 0.4595, 0.3479, 0.7115], ["O", 0.9354, 0.149, 0.237], ["O", 0.3874, 0.9393, 0.5105], ["O", 0.2794, 0.6206, 0.4124], ["O", 0.0892, 0.9636, 0.5179], ["Si", 0.9126, 0.6753, 0.6553], ["Si", 0.9863, 0.4537, 0.5193], ["Si", 0.7529, 0.9822, 0.5451], ["O", 0.8634, 0.8245, 0.8751], ["Nb", 0.5786, 0.7337, 0.8015], ["Nb", 0.1913, 0.5322, 0.8056], ["O", 0.1241, 0.6494, 0.7804], ["O", 0.8469, 0.6885, 0.5267], ["O", 0.6644, 0.6363, 0.8152], ["O", 0.1109, 0.1938, 0.4812], ["Si", 0.9564, 0.1784, 0.4728], ["O", 0.338, 0.7628, 0.2334], ["O", 0.2289, 0.1177, 0.3197], ["O", 0.712, 0.4565, 0.3602], ["O", 0.8306, 0.7433, 0.3913], ["O", 0.3678, 0.4993, 0.5682], ["O", 0.2966, 0.3578, 0.3663], ["O", 0.6057, 0.4682, 0.5709], ["O", 0.1299, 0.4365, 0.2275], ["O", 0.2295, 0.1283, 0.7821], ["O", 0.6967, 0.1327, 0.6599], ["O", 0.2976, 0.1005, 0.4641], ["O", 0.2476, 0.1025, 0.6894], ["O", 0.0179, 0.6134, 0.3735], ["Si", 0.9032, 0.2595, 0.3802], ["O", 0.0652, 0.3931, 0.3739], ["Si", 0.8897, 0.7925, 0.2512], ["H", 0.8664, 0.6419, 0.1946], ["H", 0.5016, 0.2508, 0.2078], ["H", 0.1451, 0.9063, 0.2053], ["H", 0.5573, 0.0378, 0.2486], ["H", 0.6387, 0.1852, 0.888], ["H", 0.4211, 0.1912, 0.8642], ["H", 0.0551, 0.6192, 0.8743], ["H", 0.3427, 0.4189, 0.8423]]}, "structure_after_r2scan": {"lattice_angstrom": [[11.0, 0.0, 0.0], [-5.5, 9.526, 0.0], [0.0, 0.0, 28.435]], "sites_fractional": [["Mo", 0.2102, 0.7324, 0.0523], ["S", 0.8763, 0.3987, 0.9978], ["S", 0.8766, 0.3994, 0.1078], ["Mo", 0.3761, 0.0654, 0.0525], ["S", 0.0429, 0.7327, 0.9976], ["S", 0.0439, 0.7317, 0.1071], ["Mo", 0.2095, 0.2328, 0.0525], ["S", 0.8765, 0.8986, 0.9986], ["S", 0.8768, 0.9, 0.108], ["Mo", 0.3767, 0.566, 0.0525], ["S", 0.0425, 0.2325, 0.998], ["S", 0.0435, 0.2328, 0.1079], ["Mo", 0.5431, 0.8991, 0.0528], ["S", 0.2095, 0.5652, 0.9976], ["S", 0.2107, 0.5664, 0.1077], ["Mo", 0.5427, 0.3988, 0.0526], ["S", 0.209, 0.0654, 0.9976], ["S", 0.2102, 0.0672, 0.1073], ["Mo", 0.7101, 0.7326, 0.0532], ["S", 0.3764, 0.3992, 0.9975], ["S", 0.3759, 0.3994, 0.1072], ["Mo", 0.8762, 0.066, 0.053], ["S", 0.5442, 0.7329, 0.9978], ["S", 0.5427, 0.7323, 0.1078], ["Mo", 0.7095, 0.2324, 0.053], ["S", 0.3768, 0.8991, 0.9974], ["S", 0.377, 0.8989, 0.1071], ["Mo", 0.8765, 0.5656, 0.0526], ["S", 0.5432, 0.2324, 0.9977], ["S", 0.5423, 0.2314, 0.1073], ["Mo", 0.0431, 0.8991, 0.053], ["S", 0.7098, 0.5662, 0.9978], ["S", 0.7095, 0.5651, 0.1077], ["Mo", 0.0433, 0.3992, 0.0529], ["S", 0.7087, 0.0663, 0.9986], ["S", 0.7092, 0.0656, 0.1081], ["O", 0.408, 0.5164, 0.2286], ["Si", 0.6418, 0.116, 0.6057], ["Si", 0.1265, 0.0465, 0.4719], ["O", 0.0061, 0.7789, 0.6167], ["O", 0.8772, 0.9597, 0.3452], ["Nb", 0.8542, 0.6687, 0.8451], ["Si", 0.3811, 0.3529, 0.2354], ["O", 0.6819, 0.3147, 0.7088], ["O", 0.794, 0.2937, 0.4054], ["Nb", 0.2864, 0.5768, 0.2492], ["O", 0.5783, 0.8636, 0.5344], ["Si", 0.2671, 0.0402, 0.7386], ["O", 0.938, 0.2958, 0.4932], ["O", 0.8073, 0.5172, 0.6284], ["O", 0.1055, 0.4709, 0.5534], ["O", 0.8958, 0.7348, 0.1995], ["O", 0.0718, 0.0874, 0.8528], ["Si", 0.943, 0.8951, 0.3799], ["Si", 0.6828, 0.341, 0.8306], ["Si", 0.774, 0.2396, 0.697], ["Si", 0.052, 0.7165, 0.7512], ["O", 0.3251, 0.7157, 0.5687], ["O", 0.8041, 0.7244, 0.6755], ["O", 0.2122, 0.5217, 0.6358], ["O", 0.4502, 0.2386, 0.3713], ["O", 0.3492, 0.2131, 0.8628], ["Si", 0.4411, 0.871, 0.5518], ["O", 0.4155, 0.3453, 0.2901], ["O", 0.5798, 0.3395, 0.7894], ["O", 0.512, 0.5507, 0.6432], ["O", 0.6349, 0.8488, 0.6394], ["O", 0.6269, 0.9659, 0.2807], ["O", 0.4879, 0.9832, 0.5946], ["O", 0.7562, 0.1058, 0.5723], ["O", 0.2225, 0.909, 0.1946], ["Nb", 0.6291, 0.7206, 0.6747], ["O", 0.9341, 0.3518, 0.6813], ["O", 0.2529, 0.8978, 0.2882], ["O", 0.1801, 0.8745, 0.7444], ["O", 0.7734, 0.8404, 0.2586], ["O", 0.6175, 0.3723, 0.4588], ["O", 0.1037, 0.4916, 0.8595], ["O", 0.8502, 0.0512, 0.9203], ["Si", 0.5397, 0.2731, 0.7373], ["Si", 0.7243, 0.4239, 0.5821], ["O", 0.8497, 0.6571, 0.2883], ["O", 0.5078, 0.0803, 0.435], ["Si", 0.3129, 0.2507, 0.6746], ["O", 0.0099, 0.6745, 0.8727], ["O", 0.5939, 0.1936, 0.859], ["O", 0.825, 0.9044, 0.5726], ["Si", 0.3601, 0.9881, 0.4611], ["O", 0.0386, 0.9211, 0.2616], ["Nb", 0.9379, 0.8232, 0.5605], ["Si", 0.3189, 0.9039, 0.236], ["O", 0.0493, 0.8573, 0.3489], ["O", 0.3825, 0.6326, 0.8219], ["Nb", 0.872, 0.0066, 0.8651], ["Si", 0.0832, 0.2619, 0.2447], ["O", 0.4727, 0.0377, 0.229], ["Si", 0.2539, 0.5504, 0.5801], ["O", 0.8769, 0.1579, 0.8297], ["O", 0.8242, 0.0213, 0.4951], ["O", 0.0412, 0.3495, 0.7678], ["Si", 0.2205, 0.1831, 0.8287], ["O", 0.2655, 0.5466, 0.3136], ["Nb", 0.1351, 0.4235, 0.6922], ["O", 0.3603, 0.2897, 0.6205], ["O", 0.1108, 0.281, 0.3005], ["O", 0.2143, 0.2502, 0.2227], ["Nb", 0.1443, 0.6522, 0.4241], ["O", 0.2634, 0.5488, 0.731], ["Si", 0.3467, 0.261, 0.3389], ["Si", 0.1806, 0.3936, 0.3429], ["O", 0.2535, 0.35, 0.8201], ["O", 0.6774, 0.8901, 0.835], ["O", 0.9902, 0.6499, 0.6994], ["O", 0.0377, 0.5658, 0.4793], ["Si", 0.4591, 0.4459, 0.5976], ["O", 0.0328, 0.975, 0.4253], ["O", 0.4361, 0.1033, 0.7428], ["O", 0.7838, 0.162, 0.7444], ["Nb", 0.8552, 0.6132, 0.3525], ["O", 0.5839, 0.7558, 0.7365], ["O", 0.9202, 0.1502, 0.4171], ["Si", 0.1457, 0.9499, 0.3048], ["Nb", 0.8012, 0.0153, 0.2894], ["O", 0.9271, 0.7152, 0.7826], ["O", 0.2446, 0.8497, 0.4316], ["O", 0.6404, 0.2596, 0.5969], ["O", 0.8237, 0.3572, 0.8061], ["O", 0.4855, 0.332, 0.2017], ["O", 0.1908, 0.2894, 0.686], ["Nb", 0.6094, 0.2747, 0.4113], ["Si", 0.8804, 0.254, 0.7881], ["O", 0.8359, 0.1735, 0.3306], ["O", 0.7314, 0.4769, 0.8636], ["O", 0.8426, 0.4336, 0.545], ["O", 0.4485, 0.3318, 0.7099], ["O", 0.9262, 0.138, 0.2374], ["O", 0.378, 0.9252, 0.5107], ["O", 0.27, 0.6065, 0.4149], ["O", 0.0716, 0.9346, 0.515], ["Si", 0.9032, 0.6642, 0.6555], ["Si", 0.9768, 0.4414, 0.5188], ["Si", 0.7429, 0.9711, 0.5445], ["O", 0.8555, 0.8154, 0.875], ["Nb", 0.5713, 0.7288, 0.8021], ["Nb", 0.1841, 0.5181, 0.8053], ["O", 0.1142, 0.6328, 0.7792], ["O", 0.8283, 0.6659, 0.5345], ["O", 0.6579, 0.6314, 0.8143], ["O", 0.0987, 0.1751, 0.484], ["Si", 0.9477, 0.1652, 0.4728], ["O", 0.3206, 0.7531, 0.232], ["O", 0.2205, 0.109, 0.3219], ["O", 0.7081, 0.445, 0.3615], ["O", 0.825, 0.7318, 0.3931], ["O", 0.3595, 0.4898, 0.5678], ["O", 0.2856, 0.3499, 0.3671], ["O", 0.5928, 0.4527, 0.5711], ["O", 0.1192, 0.4252, 0.2282], ["O", 0.2213, 0.117, 0.7777], ["O", 0.6885, 0.118, 0.6595], ["O", 0.2885, 0.0877, 0.4661], ["O", 0.241, 0.0845, 0.6863], ["O", 0.0141, 0.6047, 0.3721], ["Si", 0.8945, 0.2471, 0.3803], ["O", 0.0541, 0.384, 0.3735], ["Si", 0.8817, 0.7858, 0.2519], ["H", 0.8259, 0.6427, 0.1888], ["H", 0.4955, 0.2499, 0.2054], ["H", 0.1227, 0.8693, 0.1989], ["H", 0.5456, 0.0302, 0.247], ["H", 0.6378, 0.1734, 0.8848], ["H", 0.4053, 0.1681, 0.8615], ["H", 0.0438, 0.6068, 0.8741], ["H", 0.3448, 0.4095, 0.8342]]}, "definitions": "The barrier for holes is the channel's valence edge less the insulator's, and that for electrons is the insulator's conduction edge less the channel's. By our own rule, the glass's valence edge passes over one filled level for every 20 anions, which in oxides usually puts it 0.2 to 0.7 eV under the highest, and with nitrogen can put it further. Its conduction edge passes over up to as many empty levels that are spread over fewer than ten atoms.", "run_times": ["r²SCAN and HSE06 on the channel in our DFT code, 2 runs (3 to 12 atoms): 8 to 30 s each on 16 vCPUs (AMD EPYC, Intel Xeon).", "melt, quench and vibrations of the glass with PET-MAD, 6 runs (107 atoms): 1,964 to 2,079 s each on 4 vCPUs (AMD EPYC).", "r²SCAN relaxation of the glass in our DFT code, 6 runs (107 atoms): 195 to 845 s each on 16 vCPUs (AMD EPYC).", "levels of the glass in our DFT code, once with HSE06 and twice with dielectric-dependent PBE0, 6 runs (107 atoms): 280 to 565 s each on 16 vCPUs (AMD EPYC, Intel Xeon).", "melt and quench of the film with PET-MAD, 16 runs (138 atoms): 1,981 to 4,602 s each on 4 vCPUs (AMD EPYC).", "relaxation of the sheet on the film with PET-MAD and D3, 16 runs (174 atoms): 492 to 724 s each on 4 vCPUs (AMD EPYC).", "r²SCAN+rVV10 relaxation of the stack in our DFT code, 16 runs (174 atoms): 58 to 160 s each on 16 vCPUs (AMD EPYC)."]}